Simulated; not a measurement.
{"formula": "Ba3ZnNb2O9", "space_group": "P-3m1", "property": "surface energy and band edges", "of": {"face": "(0 0 0 1)", "termination": "half a plane of Zn, with BaO3 at 1.23 Å beneath it as cut"}, "method": {"name": "r²SCAN on a slab, with HSE06 for the band edges that are marked so", "program": "dft", "known_error": "In our tests on ten faces, ionisation energies were on average 0.4 eV off in HSE06 and 0.8 in r²SCAN, and up to 1.1 and 1.7 too low (MgO), and seven faces' affinities 0.3 and 0.4 eV off on average, and up to 0.9 and 1.2; the surface energy is untested."}, "notes": ["The band edges are the crystal's own, and leave out the face's states in the gap.", "The cut leaves half of one plane on each side, and a face that ends in a whole plane can have very different values.", "The cut breaks 20.7 Ba–O (2.91 Å) and 10.3 Zn–O (2.13 Å) bonds per nm², for the two new faces together.", "The slab is bare and stoichiometric. A learned potential (PET-OMat) chose its cut and starting positions, from which r²SCAN relaxed it, with its middle held. A reconstruction may have been missed.", "The remaining notes are on the crystal's structure and ground state.", "In a wide-gap oxide of Ti, V, Nb, Ta, Mo or W, the gap in r²SCAN is typically 0 to 15% below the measured edge of absorption, by our tests."], "caution": "Some of these results are doubtful; see the notes after them.", "structure": {"cell": {"a": 5.789, "c": 7.11}, "sites": [["Ba", "1a", 0, 0, 0], ["Ba", "2d", "1/3", "2/3", 0.3352], ["Zn", "1b", 0, 0, 0.5], ["Nb", "2d", "1/3", "2/3", 0.8227], ["O", "3e", 0.5, 0, 0], ["O", "6i", 0.1722, 0.8278, 0.6757]], "relaxed_in": "r²SCAN", "starting_structure": "a calculated one from the Materials Project", "slab": {"atoms": 90, "thickness_A": 21.3, "surface_cell": {"a": 5.79, "b": 10.03, "gamma": 90.0}}}, "values": {"surface_energy_J_per_m2": 0.96, "ionisation_energy_eV": 4.64, "electron_affinity_eV": 1.28, "ionisation_energy_hse06_eV": 5.3, "electron_affinity_hse06_eV": 0.95, "gap_at_face_eV": 3.21, "empty_surface_states_below_conduction_bottom_eV": 0.15, "tensile_surface_stress_averaged_over_directions_N_per_m": -1.3, "outer_atoms_move_out_from_slab_middle_A": {"Zn": -0.64}}, "ground_state": {"method": "r²SCAN", "program": "dft", "energy_above_hull_meV_per_atom": 0, "magnetic_order": "none"}, "notes_on_the_results": {"notes": ["The lowest of the face's empty states lies only 1.43 eV under the vacuum level, and so may reach well outside the face."]}, "run_times": {"this_property": ["The learned potential PET-OMat, first guess at the structure, which DFT may not use (15 atoms): 9 s on 4 vCPUs (Intel Xeon).", "The learned potential PET-OMat, screening and relaxations of candidate slabs, 3 runs (at most 128 atoms): from 58 s (1 face) to 10 min (12 faces) on 16 vCPUs, summing to 15 min.", "r²SCAN relaxation in a fixed cell, 6 runs (6 k-points, cell with vacuum): from 28 s (60 atoms, 7 steps) to 2.5 min (120 atoms, 9 steps) on 16 vCPUs (AMD EPYC), summing to 7.9 min.", "r²SCAN single point, 5 runs: from 21 s (30 atoms, 32 k-points) to 74 s (60 atoms, 8 k-points, cell with vacuum) on 4 vCPUs, summing to 3.4 min.", "r²SCAN single point, 8 runs (cell with vacuum): from 17 s (60 atoms, 6 k-points) to 1.9 min (120 atoms, 6 k-points) on 16 vCPUs (AMD EPYC), summing to 7.4 min.", "r²SCAN single point with band energies, 3 runs (cell with vacuum): from 90 s (90 atoms, 8 k-points, bands at 18 k-points) to 3.6 min (120 atoms, 6 k-points, bands at 17 k-points) on 16 vCPUs (AMD EPYC), summing to 7.6 min.", "r²SCAN single point with band energies (15 atoms, 36 k-points, bands at 1 k-point): 8 s on 4 vCPUs (AMD EPYC).", "HSE06 single point with band energies (15 atoms, 36 k-points, bands at 2 k-points): 14 s on 16 vCPUs (AMD EPYC).", "HSE06 single point, 2 runs (60 atoms, cell with vacuum): 15 min (3 k-points) and 18 min (6 k-points) on 16 vCPUs (AMD EPYC).", "HSE06 single point (90 atoms, 4 k-points, cell with vacuum): 52 min on 32 vCPUs (AMD EPYC).", "Together these used 47 vCPU-hours.", "These runs were for 3 cuts of its faces together."]}}